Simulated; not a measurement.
{"formula": "Ba2YGaTe5", "space_group": "Cmc2_1", "property": "point defect", "of": {"defect": "Tm on Y's site"}, "method": {"name": "HSE06 supercell at one k-point, with the atoms held where r²SCAN+rVV10 left them after a search in PBEsol, and corrected for its size, with the 4f electrons of Tm held in the core, as many as Tm³⁺ has", "program": "VASP 6.6.1, with our DFT code for the band gap and the permittivities, and pydefect 0.10.1 for the correction", "known_error": "This sort of defect wasn't checked systematically, but donors' levels deeper than 0.1 eV were 0.3 eV from measured ones on average, and anion vacancies' 0.5 eV; any level at which the 4f shell of Tm gains or loses an electron is missing, and so is any charge that needs one."}, "notes": ["Charges from +2 to −2 were calculated, in a supercell of 54 atoms whose images lie 12.1 Å apart. There, at one mean-value k-point, away from Γ, VASP relaxed 16 defect structures with PBEsol, and then, with r²SCAN+rVV10, the best at each charge that the defect held. A relaxation stops, often at its first step in the second functional, once it is predicted to gain under 4 meV more in the first or 8 meV in the second, and that gain is counted. One that runs out of steps may have up to 50 meV left. The size correction (after Kumagai and Oba) uses a static permittivity of 13.4 to 14.4 by axis.", "The 4f electrons of Tm are held in the core, so any band edge, level or trapping that they would bring is left out.", "An electron that might trap itself beside it wasn't sought. Only the nearest neighbours are listed, so longer bonds may be left out.", "The remaining notes are on the crystal's structure and ground state.", "Without spin–orbit coupling, a narrow gap in r²SCAN+rVV10 of a compound of Sb, Te, Hg or Tl can be too wide as well as too narrow.", "With spin–orbit coupling a gap in r²SCAN+rVV10 is usually too narrow, so it needn't be nearer the real one than the gap without."], "structure": {"cell": {"a": 4.467, "b": 20.16, "c": 14.149}, "sites": [["Ba", "4a", 0, 0.1215, 0], ["Ba", "4a", 0, 0.1268, 0.3612], ["Y", "4a", 0, 0.204, 0.6625], ["Ga", "4a", 0, 0.4405, 0.2609], ["Te", "4a", 0, 0.0439, 0.653], ["Te", "4a", 0, 0.2969, 0.0175], ["Te", "4a", 0, 0.3126, 0.3168], ["Te", "4a", 0, 0.3518, 0.6795], ["Te", "4a", 0, 0.4984, 0.9207]], "relaxed_in": "r²SCAN+rVV10", "starting_structure": "a measured one from the Crystallography Open Database"}, "values": {"host_band_gap_eV": 1.08, "stable_charges": [0], "transition_levels": []}, "ground_state": {"method": "r²SCAN+rVV10", "program": "our DFT code", "energy_above_hull_meV_per_atom": 0, "magnetic_order": "none"}, "notes_on_the_results": {"notes": ["VASP then ran HSE06 on one of the defect's structures and on the perfect cell, with the atoms held. Those are the states that were stable in r²SCAN or might become so, and the hybrid hasn't tested any other charge. The valence-band top is the perfect cell's highest level, moved by r²SCAN's step from its k-point to the true top, and the gap of 1.1 eV is HSE06's by our DFT code. These values leave out spin–orbit coupling, which narrows the ground state's gap by 0.23 eV.", "The defect is neutral at every Fermi level, with no level found in the gap. No positive state was found to be stable in the gap. No negative state was found to be stable in the gap.", "Counting from the valence-band top, the study from r²SCAN+rVV10's energies, in the same gap, has no level in the gap.", "At a charge of 0, it has 6 Te at 2.96 to 3.19 Å, where Y had 6 Te at 2.99 to 3.23 Å."]}, "run_times": {"this_property": ["Our DFT code, r²SCAN single point (18 atoms, 20 k-points): 29 s on 4 vCPUs (AMD EPYC).", "Our DFT code, r²SCAN single point (18 atoms, 81 k-points): 22 s on 16 vCPUs (AMD EPYC).", "Our DFT code, r²SCAN single point with band energies, 2 runs (18 atoms, 40 k-points): 23 s (bands at 16 k-points) and 54 s (bands at 66 k-points) on 16 vCPUs (AMD EPYC).", "Our DFT code, r²SCAN single point with band energies (18 atoms, 40 k-points, bands at 4 k-points): 37 s on 4 vCPUs (AMD EPYC 9R45).", "Our DFT code, HSE06 single point with band energies (18 atoms, 24 k-points, bands at 1 k-point): 4.0 min on 32 vCPUs (AMD EPYC).", "Our DFT code, r²SCAN DFPT Γ-point phonons, permittivity and Born charges with their ground state (18 atoms, 81 k-points, further k-points of its own for the field's response): 16 s on one H100 GPU.", "pydefect, finite-size charge corrections, 18 runs: 2 to 4 s each on 4 vCPUs, summing to 53 s.", "Its runs, timed or not, include those on the perfect crystal, and the semilocal search for the defect's structures."]}}